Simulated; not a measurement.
{"formula": "ZnSe", "space_group": "F-43m", "property": "the electronic and static permittivities, Born charges and optical vibrations at Γ", "method": {"name": "the dielectric response, starting from the crystal as relaxed in PBE", "program": "our DFT code", "run_in": "PBE", "as_run": ["Our DFT code calculated the response to a field and the vibrations at Γ by perturbation theory in PBE, for the relaxed crystal. The k-mesh may be coarse for the vibrations. It wasn't refined further, since a small error in their forces would change the static permittivity by under 4%."], "by_quantity": ["birefringence: PBE, of the electrons alone, at long wavelengths; in size", "refractive index: PBE, of the electrons alone, at long wavelengths"], "in_general": "Perturbation theory gives the electronic permittivity and, except in most magnets, the Born charges. Where it can't take the ground state's functional, another stands in. Harmonic vibrations give the ions' part. Against measurements, r²SCAN's electronic permittivity was typically 5% off (HSE06's 2%), at worst 31% high or 66% low, and the top frequency 3%. Across 120 crystals, r²SCAN's static permittivity was typically 4% off below 20, and 21% above. Our DFT code gives the electrons' response and force constants. A repeat uses VASP. Our own scripts take slopes where runs give only forces or Berry phases, impose symmetry and sum rules, find the modes, and apply Gonze and Lee's formulas.", "caveats": ["In our tests r²SCAN's ε∞ was 7% above measurement in GaAs, but 29% in Cu₂O, whose band edge has d states."]}, "notes": ["Our DFT code calculated the response to a field and the vibrations at Γ by perturbation theory in PBE, for the relaxed crystal. The k-mesh may be coarse for the vibrations. It wasn't refined further, since a small error in their forces would change the static permittivity by under 4%."], "caution": "Some of these results are doubtful; see the notes after them.", "structure": {"cell": {"a": 5.733}, "sites": [["Zn", "4a", 0, 0, 0], ["Se", "4c", 0.25, 0.25, 0.25]], "relaxed_in": "PBE", "starting_structure": "a measured one from the Crystallography Open Database"}, "values": {"electronic_permittivity": 7.37, "static_permittivity": 10.8, "refractive_index": 2.715, "birefringence": 0, "lowest_optical_vibration_at_Γ_in_cm⁻¹": 194, "highest_vibration_at_Γ_without_the_longitudinal_shift_in_cm⁻¹": 194, "highest_vibration_at_Γ_with_the_longitudinal_shift_in_cm⁻¹": 235}, "notes_on_the_results": {"notes": ["Electronic permittivity ε∞, with the ions held: 7.37. Well below the gap and above the vibrations, the mean gives a refractive index of 2.715. In PBE, whose gaps are usually too narrow, the least direct gap is only 1.15 eV, so the index and the figures that follow from it may be too large. In our tests r²SCAN's ε∞ was 7% above measurement in GaAs, but 29% in Cu₂O, whose band edge has d states.", "Born charges in e, as means over directions: Zn +2.11, Se −2.11.", "Static permittivity, with the ions free and the cell held: 10.8. The ions' part comes from the vibration at 194 cm⁻¹, whose kinetic energy is 55% Zn and 45% Se.", "Optical vibrations at Γ, without the longitudinal shift, in cm⁻¹: 194* (×3). Those marked * are infrared-active. With the field that a long polar wave brings, the highest frequency in any direction is 235 cm⁻¹."], "on_the_method": {"caveats": ["In PBE, whose gaps are usually too narrow, the least direct gap is only 1.15 eV, so the index and the figures that follow from it may be too large."]}}, "run_times": {"this_calculation": ["Our DFT code, PBE DFPT Γ-point phonons, permittivity and Born charges with their ground state (2 atoms, 8×8×8 k-mesh, 10×10×10 non-uniform k-mesh for the field's response in a reduced basis): 23 s on 4 vCPUs (Intel Xeon)."]}}